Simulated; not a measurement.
{"title": "Selective deposition: Ru(tmm)(CO)₃ [tricarbonyl(trimethylenemethane)ruthenium] on a layer of the inhibitor Et₂S [diethyl sulfide] on bare Ru(0001)", "layer": {"each_molecule_binds_by": "Et₂S → C₂H₅S* + C₂H₅*", "molecules_in_the_full_cell": 4, "molecules_per_nm2": 2.5, "note": "The layer is taken as given here, whether or not it would form and last at a process's temperature."}, "notation": "A star marks what is bound to the surface, and an inhibitor's group is written as its formula in square brackets.", "series": [{"series": "Selective deposition: Ru(tmm)(CO)₃ [tricarbonyl(trimethylenemethane)ruthenium] on a layer of Et₂S [diethyl sulfide] on each surface", "what_changes": "the surface"}, {"series": "Selective deposition: each precursor on a layer of Et₂S [diethyl sulfide] on bare Ru(0001)", "what_changes": "the precursor"}, {"series": "Selective deposition: Ru(tmm)(CO)₃ [tricarbonyl(trimethylenemethane)ruthenium] on a layer of each inhibitor on bare Ru(0001)", "what_changes": "the inhibitor"}], "method": {"slab": "The slab was cut from the bulk crystal, with 4 atomic layers. The lowest 2 are held at the bulk's places. Its pattern was then repeated in a wider cell. Learned potentials proposed the layer's packing. For this record DFT relaxed all but the 50 held atoms of the slab's 160 (Ru₁₀₀C₁₆H₄₀S₄), in a periodic cell of 13.49 by 13.49 Å at 120° (1.57 nm²) that is 27.5 Å high. Those atoms and that height are the full layer's.", "dft": "Plane-wave PAW DFT, with a cutoff of 540 eV (around which the plane waves fade out), a 2×2 mesh of k-points shifted from Γ by 0.5 and 0.5 of a step, Gaussian smearing of 0.2 eV and a dipole correction. Each gas is one molecule in a box, at the same cutoff. Structures were converged on r²SCAN+rVV10's own forces, to 0.05 eV/Å, or at worst 0.1, unless a doubt says otherwise, by our optimiser, in which a learned potential only chooses the next point. Each energy is then a single point with a search for lower electronic states, magnetic ones included. The values in optB88-vdW and rev-vdW-DF2 are such single points on r²SCAN+rVV10's structures, and not those methods' own minima or saddles.", "search": "The structures were proposed by the potential PET-MAD (PET-MAD-S 1.6, learned from r²SCAN without spin), with D3(BJ) added. For binding, the whole precursor was dropped on the layer from up to 32 starts, and the lowest were briefly annealed with the layer. A reaction's own start counts as bound too, unless the potential's way in to it has a hump that would hinder it. A lower start behind such a hump is noted, or listed as a reaction if it binds by over 1.8 eV. Each search's energies count from the lowest, in DFT, of a few forms of the layer alone, among them any lower one that it had itself made. These reactions were searched, unless a note says otherwise: up to three sorts with the face itself, at the roomiest places that the layer leaves, and the likeliest of a few sorts of attack on the inhibitor. For each, the precursor was lowered into the layer from up to 32 starts, held with its bonds half made, and annealed. The lowest structures were climbed to saddles, or scanned along those bonds. Where the top was low, the precursor was also drawn back out by stages, to look for a higher point on its way in. DFT then converged the best path's top and its products, but didn't follow the path between them. A saddle has a negative curvature in DFT along the reacting bonds, and may have soft unstable motions besides. Where none was reached, the top is a structure that springs held, without the springs' energy, which can lie above or below the true saddle. Where the way in has a top too, the values are for the one whose free energy at 500 K is estimated to be higher, and each rate takes whichever is higher by its own method and temperature. A second learned potential also annealed some of the best structures, and its structure is used where DFT found that clearly lower. A lower pose or path, or another reaction altogether, may exist.", "states": "All of these are r²SCAN+rVV10's, unless a key names another method. An atom's number is its place in the cell, and a bonded neighbour is any atom within about 1.3 times the sum of the covalent radii, which at a saddle can be a mere contact. Energies count from the surface before the step, with any arriving gas far away. The dipole is the whole cell's, and is positive where its positive end is on top. The room above a site is the mean distance to the inhibitors' nearest heavy atom from points 1.5, 3 and 4.5 Å above it, each counted up to 6 Å. Positions are those of the precursor and the atoms that hold it, with the vacuum along +z.", "rates": "Rates are by transition-state theory, from each named method's energies on r²SCAN+rVV10's structures, with a value for each temperature. The spread is the range of the methods' logarithms. rev-vdW-DF2 and optB88-vdW are close kin, so their agreement shows little. Gases are ideal, with their translation, rigid rotation, symmetry number and spin. Estimated vibrations come from a rule of ours, which turns a gas's rigid motions into soft vibrations and is fitted to calculated ones, so their prefactors are only typical ones. On 919 calculated states, most of them outside that fit, it misses the free energy's thermal part by 12% on average (about 13-fold in a rate at 280 °C), and by far more with bulky ligands, so it's shifted to match a like calculated state where there is one. For a bulky precursor that is bonded or reacting on an insulator's layer, that shift instead comes from fits of ours to how tightly its structure is held, made on about 4,000 calculated states. With each face left out in turn, they miss those states' thermal part by 5% on average (about threefold in a rate at 250 °C). They're less sure in the most crowded states, and at a top that is no saddle. On a conductor's layer the same fits are used, and are less sure, since they were made on insulators. They're corrected there by half of their mean miss on the clean face, for that precursor or else for others. Every site is taken to cover 0.2 nm², to match the calculated one, to ignore its neighbours and to trap each molecule that strikes it while it's empty. Desorption follows from that by detailed balance. “At once” marks a constant over kT/h, about 10¹³ s⁻¹, where this theory fails and no spread is given. A reaction's rate is how fast an unreacted site is converted for good, if that were its only reaction. A product can fall back until its by-product leaves, or until a further step uses it up, which is assumed to take a second. Only the time that a site spends unreacted is counted, so a rate can exceed that step's. An H atom that splits off an arriving molecule on a metal is assumed not to return. The rate includes the wait for a molecule, so it can't exceed the collisions, and methods that all reach that limit may still differ on the barrier. Tunnelling, other conformers and a weakly bound molecule's free gliding are left out, so the spread isn't the whole error. These are single steps on an ideal face, and not rates of growth."}, "known_errors": ["This method's transition states missed our check against measurements: r²SCAN+rVV10 put 18 of 19, mostly of small molecules on silicon and metals, lower against the gas than experiments do, and was off by 0.38 eV on average (76% of their mean size, or 3.7 decades in a rate at 250 °C), and rev-vdW-DF2 by 0.30 eV (59%). A second check judged r²SCAN+rVV10's mean errors by pass marks that we fixed beforehand. Its measurements are mostly of small molecules, and its desorptions mostly of weakly bound ones, near 200 K. The 55 free-energy barriers to desorption from metals were 22% off, mostly too high, which passes, but is no better than guessing one value for all (rev-vdW-DF2 was 30% off, mostly too low, and misses). Without Au and Ag r²SCAN+rVV10's error is 32%, which would miss. The 31 on bare oxides and graphite were 18% off, which passes (rev-vdW-DF2 was 29% off, and misses). The 20 prefactors of desorption were 1.5 decades off, mostly too high, which only just passes, but is no better than guessing one value for all. The 16 free-energy barriers to a first reaction on metals were 26% off, mostly too low, which misses (rev-vdW-DF2 was 26% off, mostly too low, and misses). The 14 free-energy barriers to a layer's decomposition on metals were 51% off, mostly too high, which misses, and is no better than guessing one value for all (rev-vdW-DF2 was 50% off, and misses). The worst was four times too high, in a perfect layer that left its fragments no free site, and 3 more layers gave no value. The 10 chances that a precursor reacts at a collision were 4.2 decades off, too high in 8, which misses, and is no better than guessing one value for all (rev-vdW-DF2 was 4.0 decades off, too high in 8, and misses). About half of those references are our estimates from the dose that saturates a face, whereas the calculation is for its best site. The 12 chances that H₂ or CH₄ reacts at a collision with a metal were 1.6 decades off, too high in 12, which passes (rev-vdW-DF2 was 1.0 decades off, too high in 10, and passes). The 43 full layers' densities were 27% off, which misses. On metals the outcome was right for 42 of 43 molecules that react on heating, and 18 of 27 that leave whole, which misses. Another 5 of its slowest cases hadn't ended. No rate was checked for a precursor of Mo, Ru or Hf, on a native oxide, or for any precursor on a layer.", "The layer is one packing in a small periodic cell, on an ideal slab, and a missing molecule repeats in every cell. A real layer has a range of gaps, and boundaries and dirt, and can spread aside to make room. A co-reactant can also change it, as by hydrolysing a silane's remaining ligands. So these numbers don't say whether a real film grows. No barrier in a layer has been checked against a measurement.", "Forty cases on layers were searched again, from another seed and with twice the effort. In r²SCAN+rVV10, 76 bound states moved by 0.06 eV on average (5% of the binding), and three were lower by 0.2 to 0.9 eV. 126 reactions' tops moved by 0.15 eV (13% of their mean distance from the gas's level): 12 were lower by 0.2 to 1.3 eV, and 14 higher by 0.2 to 1.0. So the fastest rate at 250 °C moved over a hundredfold on 17 of 75 faces. Both searches share their potentials and their rules for sites, and can miss the same path.", "Outside the rates, energies are electronic ones, extrapolated to no smearing, with no zero-point, thermal or entropy terms and no spin–orbit coupling. They hold for this slab and coverage, and the slab's size wasn't varied for this case.", "These are calculated steps on ideal slabs, and no forecast of whether or where a film grows, even where the methods agree. A rule that we built on such steps called 22 of 50 published cases of selective deposition rightly (44%), where always saying “no selectivity” gets 25."], "on_the_full_layer": {"the_layer_alone": {"room_above_the_roomiest_site_Å": 2.8, "work_function_eV": 2.96, "dipole_e_Å": 1.89}, "binding": {"value": {"quantity": "adsorption energy of the whole precursor, which is negative where it binds", "eV": {"r²SCAN+rVV10": -0.68, "optB88-vdW": -0.83, "rev-vdW-DF2": -0.59}, "agreement": "The slab's 3 methods with dispersion agree on the sign, and span 0.24 eV, or 35% of r²SCAN+rVV10's value."}, "held_by": "no bond or hydrogen bond, going by distances", "shortest_distances_Å": {"its H to an inhibitor's H": 2.28}, "height_of_its_Ru_above_the_undisturbed_layer's_highest_heavy_atom_Å": 2.2, "bader_charge_of_the_bound_molecule_e": -0.02}, "reactions": [{"sort": "scission of its Ru–CO bond", "equation": "Ru(tmm)(CO)₃ → Ru(tmm)(CO)₂* + CO*"}, {"sort": "scission of one of its C–H bonds", "equation": "Ru(tmm)(CO)₃ → C₇H₅O₃Ru* + H*, by C–H scission"}, {"sort": "an attack at a lone pair of the inhibitor's S", "equation": "[C₂H₅S]* + Ru(tmm)(CO)₃ → [C₂H₅S]Ru(tmm)(CO)₂* + CO"}], "rates": {"celsius": [150, 250, 350], "gas_pressure_Pa": 10, "log10_collisions_with_a_site_per_second": [4.2, 4.2, 4.1], "the_whole_molecule": {"vibrations": "estimated", "entropy_of_adsorption_J_per_mol_K_at_250_C_and_1_bar": -184, "desorption": {"log10_prefactor_per_second_at_250_C": 17.6, "arrhenius_activation_energy_eV_at_250_C": {"r²SCAN+rVV10": 0.57, "rev-vdW-DF2": 0.47, "optB88-vdW": 0.72}, "log10_rate_constant_per_second": {"r²SCAN+rVV10": [10.8, 12.1, 13.0], "rev-vdW-DF2": [11.9, 13.0, "at once"], "optB88-vdW": [9.0, 10.6, 11.7], "spread": [2.9, 2.4, null]}}, "log10_share_of_sites_taken_if_it_did_not_react": {"r²SCAN+rVV10": [-6.6, -7.9, -8.8], "rev-vdW-DF2": [-7.7, -8.8, -9.6], "optB88-vdW": [-4.7, -6.4, -7.6], "spread": [3.0, 2.4, 2.0]}}, "reactions": [{"equation": "Ru(tmm)(CO)₃ → Ru(tmm)(CO)₂* + CO*"}, {"equation": "Ru(tmm)(CO)₃ → C₇H₅O₃Ru* + H*, by C–H scission"}, {"equation": "[C₂H₅S]* + Ru(tmm)(CO)₃ → [C₂H₅S]Ru(tmm)(CO)₂* + CO, where the inhibitor's group is in square brackets", "note": "By r²SCAN+rVV10 at 150 °C its product mostly falls back, so its rate rests on the assumed further step, and would be higher if that is quicker.", "vibrations": "estimated", "over_its_transition_state_from_the_bound_molecule": {"log10_prefactor_per_second_at_250_C": 11.2, "log10_rate_constant_per_second": {"r²SCAN+rVV10": [-0.9, 1.4, 3.0], "rev-vdW-DF2": [-3.1, -0.4, 1.5], "optB88-vdW": [-2.4, 0.2, 2.0], "spread": [2.2, 1.8, 1.5]}}, "log10_rate_per_site_per_second_if_it_were_the_only_reaction": {"r²SCAN+rVV10": [-9.5, -9.2, -7.6], "rev-vdW-DF2": [-12.7, -10.4, -8.7], "optB88-vdW": [-8.2, -6.7, -5.8], "spread": [4.5, 3.7, 2.9]}}]}}, "on_the_layer_with_one_molecule_missing": {"the_layer_alone": {"room_above_the_roomiest_site_Å": 4.0, "work_function_eV": 3.26, "dipole_e_Å": 1.64}, "binding": {"doubts": ["Some of these results are doubtful; see the notes after them."], "value": {"quantity": "adsorption energy of the whole precursor, which is negative where it binds", "eV": {"r²SCAN+rVV10": -3.7, "optB88-vdW": -3.3, "rev-vdW-DF2": -3.17}, "agreement": "The slab's 3 methods with dispersion agree on the sign, and span 0.53 eV, or 14% of r²SCAN+rVV10's value."}, "held_by": "bonding of its C to the face's Ru and bonding of its Ru to the face's Ru", "shortest_distances_Å": {"its C to the face's Ru": 1.9}, "height_of_its_Ru_above_the_undisturbed_layer's_highest_heavy_atom_Å": -1.8, "bader_charge_of_the_bound_molecule_e": -1.15, "notes_on_the_results": {"doubts": ["The search moved inhibitors by up to 1.7 Å across the face, and the energies include that. No barrier to those moves was calculated, so the layer may block more than this shows."]}}, "not_searched": ["No further reaction was searched, since in the learned potential the precursor reacts freely with the face itself."]}, "run_times": ["annealing of the layer with the learned potential PET-MAD and D3(BJ), 2 runs (145 to 160 atoms): 770 to 783 s each on 16 vCPUs (Intel Xeon).", "search for the precursor's poses on the layer with the learned potential PET-MAD and D3(BJ), 2 runs (162 to 177 atoms): 673 to 1,056 s each on 16 vCPUs (Intel Xeon).", "search for the precursor's reaction in the layer with the learned potential PET-MAD and D3(BJ), 4 runs (162 to 177 atoms): 3,321 to 5,892 s each on 16 vCPUs (AMD EPYC, Intel Xeon).", "r²SCAN+rVV10 relaxation of a molecule in the DFT code, with the learned potential PET-MAD choosing the steps, 2 runs (2 to 17 atoms): 14 to 42 s each on 8 vCPUs (AMD EPYC).", "r²SCAN+rVV10 single point of a molecule in the DFT code, with a search for lower electronic states, 2 runs (2 to 17 atoms): 18 to 45 s each on 8 vCPUs (AMD EPYC).", "r²SCAN+rVV10 relaxation, with the learned potential PET-MAD choosing the steps, 19 runs (145 to 177 atoms): 85 to 2,132 s each on 16 vCPUs (AMD EPYC, Intel Xeon).", "anneals by molecular dynamics, and relaxations with a learned potential, and not DFT, 8 runs (162 to 177 atoms): 146 to 184 s each on one shared H100.", "r²SCAN+rVV10 single point, with a search for lower electronic states, 15 runs (145 to 177 atoms): 1,609 to 6,437 s each on 16 vCPUs (AMD EPYC, Intel Xeon).", "r²SCAN+rVV10 search for a saddle in the DFT code, with the learned potential PET-MAD choosing the steps, 7 runs (162 to 177 atoms): 1,140 to 2,534 s each on 16 vCPUs (AMD EPYC, Intel Xeon).", "r²SCAN+rVV10 held relaxation, with the learned potential PET-MAD choosing the steps, 2 runs (177 atoms): 386 to 1,294 s each on 16 vCPUs (AMD EPYC, Intel Xeon).", "rev-vdW-DF2 single point, with a search for lower electronic states, 15 runs (145 to 177 atoms): 702 to 1,696 s each on 16 vCPUs (AMD EPYC, Intel Xeon).", "optB88-vdW single point, with a search for lower electronic states, 15 runs (145 to 177 atoms): 666 to 3,240 s each on 16 vCPUs (AMD EPYC, Intel Xeon).", "rev-vdW-DF2 single point of a molecule in the DFT code, with a search for lower electronic states, 2 runs (2 to 17 atoms): 12 to 36 s each on 8 vCPUs (AMD EPYC).", "optB88-vdW single point of a molecule in the DFT code, with a search for lower electronic states, 2 runs (2 to 17 atoms): 10 to 38 s each on 8 vCPUs (AMD EPYC)."]}